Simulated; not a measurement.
{"formula": "KAl3(SO4)2(OH)6", "space_group": "R-3m", "property": "the elastic constants, and the bulk, shear and Young's moduli", "method": {"name": "small strains, starting from the crystal as relaxed in vdW-DF3-opt2", "program": "VASP 6.6.1", "run_in": "vdW-DF3-opt2", "as_run": ["VASP strained the relaxed crystal, in vdW-DF3-opt2."], "by_quantity": ["bulk modulus: vdW-DF3-opt2, Hill's mean"], "in_general": "The cell is strained slightly along each independent direction, its atoms are relaxed, and the elastic constants are read from the stresses, in the ground state's own method and magnetic order. The moduli are Hill's means for a dense polycrystal at 0 K. They say how a perfect crystal gives at first, and nothing of when it yields or breaks. Our DFT code, VASP or ABINIT gives the forces and stresses, and our own scripts fit the constants to them. Outside our DFT code they also relax the atoms, and they correct VASP's stress for its cutoff."}, "notes": ["VASP strained the relaxed crystal, in vdW-DF3-opt2."], "structure": {"cell": {"a": 7.01, "c": 17.072}, "sites": [["K", "3a", 0, 0, 0], ["Al", "9d", 0.5, 0, 0.5], ["H", "18h", 0.1355, 0.8645, 0.5539], ["S", "6c", 0, 0, 0.3059], ["O", "6c", 0, 0, 0.3923], ["O", "18h", 0.116, 0.884, 0.7237], ["O", "18h", 0.1263, 0.8737, 0.1399]], "relaxed_in": "vdW-DF3-opt2", "starting_structure": "a measured one from the Crystallography Open Database"}, "values": {"bulk_modulus_in_GPa": 68, "shear_modulus_in_GPa": 54, "Young's_modulus_in_GPa": 129}, "notes_on_the_results": {"notes": ["Elastic constants in GPa (atoms relaxed under strains of about 1%, x along a and y in the plane of a and b): C₁₁ = 190, C₁₂ = 49.6, C₁₃ = 29.1, C₃₃ = 77.3, C₄₄ = 48.9, C₁₄ = 4.6.", "A polycrystal, by Hill's mean: bulk modulus 67.7 GPa, shear modulus 54.4 GPa, Young's modulus 129 GPa, Poisson's ratio 0.18."]}, "run_times": {"this_calculation": ["The learned potential PET-OMat, finite-difference Hessian to precondition DFT's relaxation, 5 runs (26 atoms): 11 to 15 s each on 4 vCPUs (AMD EPYC), summing to 62 s.", "VASP, vdW-DF3-opt2 relaxation in a fixed cell for the elastic constants, 5 runs (26 atoms, 80 k-points): from 2.4 min (2 steps) to 7.0 min (4 steps) on 32 vCPUs, summing to 23 min.", "Together these used 12 vCPU-hours."]}}